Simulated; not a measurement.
{"formula": "CsCuGaF6", "space_group": "Imma", "property": "magnetic ground state among collinear orders", "method": {"name": "r²SCAN", "program": "dft", "known_error": "On insulators without a U in our tests, it told rightly whether a magnet has a net moment or is an antiferromagnet in 124 of 135, missed measured ordered moments by 0.4 μB on average, and gave an order to 9 of 22 that really have none. Its competing phases and elements may have used any of our builds. Put on one zero, their energies agreed within 0.13 meV per atom in nine of ten, but about one magnetic run in fifty ended in another state."}, "notes": ["The moments are spins alone, and a site's is that within a sphere whose radius is about 0.4 of its atom's shortest bond."], "caution": "Some of these results are doubtful; see the notes after them.", "values": {"magnetic_order": "antiferromagnetic", "kind_of_order_is_decided_in_this_method": true, "net_moment_μB_per_formula_unit": 0.0, "site_moments_μB": {"Cu": [0.77, -0.77]}, "list_of_orders": [{"order": "spins opposed in all of the Cu–Cu pairs at 3.51 Å, none at 6.41 Å and none at 7.40 Å", "energy_meV_per_magnetic_atom": -28}, {"order": "spins opposed in all of the Cu–Cu pairs at 3.51 Å, half at 6.41 Å and all at 7.40 Å", "energy_meV_per_magnetic_atom": -28}, {"order": "the ground state's order (spins opposed in all of the Cu–Cu pairs at 3.51 Å, all at 6.41 Å and none at 7.40 Å)", "energy_meV_per_magnetic_atom": -28}, {"order": "spins opposed in half of the Cu–Cu pairs at 3.51 Å, half at 6.41 Å and all at 7.40 Å", "energy_meV_per_magnetic_atom": -13.7}, {"order": "parallel spins", "energy_meV_per_magnetic_atom": 0}]}, "structure": {"cell": {"a": 7.044, "b": 7.396, "c": 10.459}, "sites": [["Cs", "4e", 0, 0.25, 0.6224], ["Cu", "4c", 0.25, 0.25, 0.25], ["Ga", "4a", 0, 0, 0], ["F", "4e", 0, 0.25, 0.3145], ["F", "4e", 0, 0.25, 0.9444], ["F", "16j", 0.1902, 0.0448, 0.1207]], "relaxed_in": "r²SCAN", "starting_structure": "a calculated one from the Materials Project"}, "ground_state": {"method": "r²SCAN", "program": "dft", "energy_above_hull_meV_per_atom": 0}, "notes_on_the_results": {"notes": ["By their coarse meshes of k-points, the list's energies can be several meV off.", "Spins are opposed in all of the Cu–Cu pairs at 3.52 Å. The spins form alternating (101) layers, 2.9 Å apart.", "This is the lowest state found from nine collinear starts. The list's distances and energies, per Cu, are from rougher runs with fewer k-points, on the structure relaxed from parallel spins. With the two compared states relaxed and with the full k-points, this state lies 29 meV per Cu below parallel spins. The order that is lowest in the list has no final run to set against this one, so the pattern of the opposed spins is in doubt. The list leaves out further states, from −13.7 up.", "Without a U, the gap in r²SCAN of a compound with moments on an open d shell can be several times too narrow."]}}